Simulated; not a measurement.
{"formula": "La2WO6", "space_group": "P2_12_12_1", "property": "refractive index and optical absorption", "method": {"name": "r²SCAN by independent particles, moved to HSE06's gap, without excitons, local fields, phonons or spin–orbit coupling", "program": "dft", "known_error": "In our tests on 54 crystals with direct gaps over 1.2 eV, it missed the refractive index measured below the gap by 3% on average, while Abbe numbers were about a quarter too high, and absorption near the edge was often only half the measured."}, "notes": ["If p, d or f levels of W form a band edge, spin–orbit coupling mixes them, which can brighten a weak or forbidden transition, though not one that parity forbids. r²SCAN misplaces the f levels of La, so the transitions from or to them are unreliable.", "The onsets share the error of HSE06's gap. In our tests on 35 oxides of early transition metals to which it gave over 4 eV, HSE06's gap was always wider than the measured one, mostly an edge of absorption, by 1.0 eV on average.", "The remaining notes are on the crystal's structure and ground state.", "A crystal with this formula and space group has been made, but this one began from another, predicted structure, and needn't have the same arrangement of atoms.", "In a wide-gap oxide of Ti, V, Nb, Ta, Mo or W, the gap in r²SCAN is typically 0 to 15% below the measured edge of absorption, by our tests."], "caution": "The crystal's structure or ground state is in some doubt; see the notes after the results.", "structure": {"cell": {"a": 5.468, "b": 9.042, "c": 21.733}, "sites": [["La", "4a", 0.0032, 0.239, 0.2993], ["La", "4a", 0.0362, 0.7493, 0.9326], ["La", "4a", 0.0326, 0.0865, 0.0653], ["La", "4a", 0.071, 0.113, 0.8357], ["W", "4a", 0.0108, 0.4876, 0.8123], ["W", "4a", 0.0574, 0.482, 0.0576], ["O", "4a", 0.1036, 0.823, 0.4032], ["O", "4a", 0.124, 0.843, 0.6345], ["O", "4a", 0.1691, 0.628, 0.7573], ["O", "4a", 0.18, 0.1016, 0.3808], ["O", "4a", 0.2067, 0.1274, 0.6419], ["O", "4a", 0.1894, 0.0434, 0.4976], ["O", "4a", 0.2136, 0.3363, 0.7815], ["O", "4a", 0.2297, 0.3327, 0.0199], ["O", "4a", 0.2415, 0.982, 0.7477], ["O", "4a", 0.2661, 0.6122, 0.0047], ["O", "4a", 0.2295, 0.454, 0.6199], ["O", "4a", 0.2595, 0.5589, 0.8702]], "relaxed_in": "r²SCAN", "starting_structure": "a calculated one from the Alexandria database"}, "values": {"refractive_index_at_long_wavelengths": 2.07, "electronic_permittivity": 4.3, "refractive_index_at_589_nm": 2.13, "refractive_index_at_589_nm_by_polarisation": {"along a": 2.13, "along b": 2.12, "along c": 2.12}, "birefringence_at_long_wavelengths": 0.006, "birefringence_at_589_nm": 0.006, "abbe_number": 29, "onset_of_direct_absorption_at_1_per_μm_eV": 4.92, "onset_above_band_gap_eV": 0.21, "onset_of_direct_absorption_at_10_per_μm_eV": 5.14, "direct_absorption_at_589_nm_per_μm": 0, "efficiency_of_an_ideal_solar_cell_0.5_μm_thick_by_direct_absorption_percent": 0.0}, "ground_state": {"method": "r²SCAN", "program": "dft", "energy_above_hull_meV_per_atom": 16, "magnetic_order": "none"}, "notes_on_the_results": {"notes": ["Every transition is moved up by 1.05 eV, which makes the least direct gap 4.71 eV, as in HSE06. That is also its band gap.", "The transition across r²SCAN's least direct gap, at Γ, is forbidden or nearly so: its Kane energy 2|p|²/m is under 0.01 eV. The first transition at that point whose mean Kane energy is 1 eV or more lies 0.56 eV higher.", "The polarisations' onsets lie close together: their spread, from where one reaches 1 per μm to where all do, is 0.04 eV.", "Up to 12 eV, the mean ε₂, smoothed by 0.1 eV, has peaks of 5.5 at 6.0 eV, 3.9 at 7.7 eV and 5.4 at 10.8 eV.", "The remaining notes are on the crystal's structure and ground state.", "The crystal lies 16 meV per atom above another structure of this formula, one from the Materials Project in space group P2_12_12_1 too but with its atoms arranged differently."]}, "run_times": {"this_property": ["HSE06 single point with band energies (72 atoms, 6 k-points, bands at 7 k-points): 2.0 min on 32 vCPUs (Intel Xeon).", "r²SCAN single point with independent-particle optics (72 atoms, 18 k-points, 744 bands, k·p interpolation between the k-points): 9.4 min on 16 vCPUs (Intel Xeon).", "r²SCAN single point with independent-particle optics (72 atoms, 18 k-points, 1 k-point for the optics, 358 empty bands): 3.1 min on 16 vCPUs (Intel Xeon).", "Together these used 4.4 vCPU-hours."]}}